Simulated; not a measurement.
{"formula": "Na3Bi", "space_group": "P-3c1", "property": "Bader charges", "method": {"name": "r²SCAN+rVV10, with Bader's analysis of the density", "program": "our DFT code", "known_error": "In our tests on over 100 crystals, our DFT code's and VASP's mean charges of an element differed by 0.01 e in the median, and by about 0.3 e at most, in perchlorates, where our DFT code's match a calculation with all the electrons."}, "notes": ["A Bader charge is not an oxidation state: in a salt it's usually smaller, and in an alloy it also counts how the atoms share the space.", "Our own script averages the atoms' charges, and gives any maximum of the density on a bond between two like atoms of a non-metal or metalloid to those atoms.", "The values leave out spin–orbit coupling.", "The remaining notes are on the crystal's structure and ground state.", "Without spin–orbit coupling, the gap in r²SCAN+rVV10 of a compound of Pb, Bi or Po can be far wider than the real one, as it is in PbTe and Bi₂Te₃.", "With spin–orbit coupling a gap in r²SCAN+rVV10 is usually too narrow, so it needn't be nearer the real one than the gap without."], "values": {"mean_charges_e": {"Na": 0.77, "Bi": -2.31}, "mean_basin_volumes_Å3": {"Na": 12.4, "Bi": 83.7}}, "structure": {"cell": {"a": 9.35, "c": 9.584}, "sites": [["Na", "2a", 0, 0, 0.25], ["Na", "4d", "1/3", "2/3", 0.2169], ["Na", "12g", 0.0239, 0.3467, 0.4166], ["Bi", "6f", 0.6651, 0, 0.25]], "relaxed_in": "r²SCAN+rVV10", "starting_structure": "a calculated one from the Materials Cloud three-dimensional crystals database, as copied in the data set Massive Atomic Diversity"}, "ground_state": {"method": "r²SCAN+rVV10", "program": "our DFT code", "energy_above_hull_meV_per_atom": 0, "magnetic_order": "none"}, "run_times": {"this_property": ["Our DFT code, r²SCAN+rVV10 single point with Bader charges (24 atoms, 4×4×4 k-mesh): 18 s on 16 vCPUs (AMD EPYC)."]}}